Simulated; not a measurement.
{"formula": "CaAg2", "space_group": "Cmcm", "property": "orbital make-up of the electronic states", "method": {"name": "r²SCAN, with Löwdin's projections of the states", "program": "our DFT code", "known_error": "In our tests on 61 crystals, our DFT code and VASP agreed within 0.05 eV on a centre and 1 point on a share nine times in ten, but another choice of orbitals often changes a share by 10 to 60% of itself, and typically moves a centre by 0.1 eV, or by 0.3 for an early metal's d and 0.7 for a metal's p."}, "notes": ["Our DFT code projects the states on free atoms' orbitals, made orthogonal by Löwdin's method, and our own script averages over energy, so counts and shares are approximate.", "A shell's centre is the mean energy of the middle 80% of its filled states, over all its element's atoms, and its marks are the means around their 10% and 90% points. Its count includes its share of the bonds, so a formally empty shell has one too.", "Energies are from the Fermi level, and states are counted down to −12 eV. A shell may have gaps between its marks, so its centre is a mean and needn't be a level. Weight in a distant band can pull a mark far out, and the centre too.", "Densities of states are of both spins, and are converged to about 5%, except beside narrow peaks and in dips. Those at the Fermi level are averaged over about 0.1 eV, so beside a steep edge they take in its tail.", "The empty d shell of Ca is projected on for the shares, and not for the counts.", "The d shell of Ca is wide enough to take in part of the neighbours' states, so its weight at the Fermi level can be too high."], "caution": "Some of these results are doubtful; see the notes after them.", "values": {"filled_shells": {"Ag 4d": {"electrons_per_atom": 9.9, "centre_eV": -4.95, "lower_mark_eV": -5.9, "upper_mark_eV": -4.0}}, "states_at_the_fermi_level_per_eV_per_atom": 0.42, "mean_states_per_eV_per_atom_in_ranges_from_the_fermi_level": {"−1.5 to 0 eV": 0.34, "−0.3 to 0 eV": 0.43, "0 to 0.3 eV": 0.43, "0 to 1.5 eV": 0.5}, "shares_at_the_fermi_level_percent": {"Ca 3d": 39, "Ag 4d": 6, "the rest": 56}, "states_at_the_fermi_level_per_eV_per_atom_of_its_element": {"Ca 3d": 0.48, "Ag 4d": 0.035}}, "structure": {"cell": {"a": 4.544, "b": 10.265, "c": 5.861}, "sites": [["Ca", "4c", 0, 0.2949, 0.25], ["Ag", "4a", 0, 0, 0], ["Ag", "4c", 0, 0.588, 0.25]], "relaxed_in": "r²SCAN", "starting_structure": "a calculated one from the Alexandria database"}, "ground_state": {"method": "r²SCAN", "program": "our DFT code", "energy_above_hull_meV_per_atom": 27, "magnetic_order": "none"}, "notes_on_the_results": {"notes": ["Within 1.5 eV of the Fermi level the density of states, per eV and atom and averaged over about 0.1 eV, is highest (0.73) at the upper end of that range. Within 1.5 eV of the Fermi level it is lowest (0.26) at the lower end of that range.", "The rest of the states lies in shells that aren't named, such as most elements' outer s, or in no orbital, as between the atoms. At the Fermi level it is so large that the named shells are a poor description. Most metals' empty p shells aren't projected on, so their neighbours' counts and shares take in part of that weight.", "The remaining notes are on the crystal's structure and ground state.", "The crystal lies 27 meV per atom above another structure of this formula, one from the Materials Project in space group Imma."]}, "run_times": {"this_property": ["Our DFT code, r²SCAN single point with density of states, 2 runs (6 atoms, 486 k-points, 2,816-point k-mesh for the density of states): 16 to 27 s each on 16 vCPUs (AMD EPYC).", "Of these, the runs added for the analysis of the shells (methods run: r²SCAN) used 4.3 vCPU-minutes.", "Of these, the runs added for the analysis of the Fermi level (methods run: r²SCAN) used 7.2 vCPU-minutes.", "A calculation may also rest on runs that weren't added for it."]}}